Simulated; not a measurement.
{"material": "amorphous In₂O₃", "defect": "interstitial O", "method": "These results are calculated by density functional theory, in the hybrid HSE06 unless a key names another functional. The film is modelled by 6 periodic cells, with no surface, which were chosen from 8 for a low energy and a wide gap. First the learned potential PET-MAD-S 1.6 quenched them from the melt at about 60 K/ps, with springs to keep hot anions from pairing. r²SCAN then aged each by keeping whichever of over 100 local disturbances lowered it, and r²SCAN+rVV10 relaxed it to zero stress. Plain r²SCAN then relaxed its atoms once more. Each site is a random hollow of a cell. The film only relaxes about the defect, and isn't melted or annealed with it. The search can move the defect by a bond or more, and to another place at each charge. Our plane-wave PAW DFT code relaxed each charge at fixed volume and spin, first in r²SCAN (500 eV) from distorted starts and from the neighbouring charges' structures, and then in HSE06 (450 eV) from the best of those, at the k-point (¼, ¼, ¼), with Γ too for the band edges. Spin–orbit coupling and zero-point motion are left out. Charged cells have Kumagai and Oba's correction, and vertical levels that of Gake et al., both in our own code, with the film's dielectric constants from perturbation theory in r²SCAN, at Γ in one to three of its cells.", "known_error": "In our tests, mostly on vacancies, H and main-group guests in oxides and nitrides, a site's thermodynamic level in HSE06 moved by 0.05 eV in VASP at the same structures (root mean square), by 0.2 in a cell four times as large, and by 0.2 with 60% more starts, which moved a mean of six sites by 0.1. Most hardly moved, and a few by 1 eV or more. Those starts moved HSE06's vertical levels by 0.4 eV, and formation energies in both HSE06 and r²SCAN by 0.2, apart from two sites in Si₃N₄. Where we compared them, HSE06's gaps of such cells lay from about 1.5 eV under measured ones (SiO₂ and AlN) to about 1 over (Nb₂O₅), so whether a level near an edge is in a real film's gap isn't settled.", "check_against_measurements": "In HSE06, eleven vertical levels in amorphous oxides were 0.9 eV from measured absorption, photoemission and detrapping energies (root mean square), which misses our bar of 0.6, though an absorption also has the attraction that these leave out. The error in a change was 1.2 eV, against 2.1 for predicting none. HSE06's thermodynamic levels in two silicate glasses failed against redox potentials in melts: under 80% of pairs were in order, and changes were worse than predicting none. A melt compensates each charge and these cells don't, and the errors follow the defect's charge, by about 1 eV for each unit.", "definitions": "A level is the Fermi level at which two relaxed charges are equal in energy, whatever barrier lies between them. A vertical level keeps the atoms of its first charge, and has no attraction between electron and hole. Each method's edges are its own highest filled and lowest empty levels of the same cell with nothing added. They can be tail states, and they and the film's own traps can lie on the miscoordinated atoms that a fast quench leaves. U is the level at which a charge gains an electron less that at which it loses one. It is given only at sites where every carrier is on or beside the defect, so its mean needn't be the difference of the mean levels. A carrier counts as spread if under about half of it lies in a sphere of 15 atoms' volume. So small a cell can't hold a shallow, hydrogen-like state. A state with no unpaired electron is spin-restricted. Each method has its own state of each charge, which is the lowest that it found, except that one with a spread carrier has to be 0.7 eV lower to count, and one with a carrier trapped elsewhere 0.5 eV. Charges that weren't tried can be lower, as the film itself can trap further carriers. A bond is any contact within 0.45 Å of the covalent radii's sum that no third atom bridges at over 80°. Formation energies have the Fermi level at the method's own valence edge, and exchange atoms with O₂ molecules. They leave out what the glass itself gained, where undoing the defect shows a gain. An atom's spin or share is that in its Voronoi cell.", "charges_tried": ["+1", "0", "−1", "−2"], "site": "3 of 6", "place_angstrom": [6.67, 5.91, 1.55], "the_host_cells_atoms_by_number_of_bonds_in_r2scan": {"In": {"5": 12, "6": 27, "7": 3}, "O": {"3": 9, "4": 54}}, "structure_before_relaxing_made_from_the_r2scan_host": {"lattice_angstrom": [[11.157, -0.24, 0.018], [-0.244, 11.034, -0.193], [0.017, -0.194, 11.084]], "positions_angstrom": {"In1": [0.47, 8.95, 3.51], "In2": [3.55, 8.64, 10.26], "In3": [1.09, 5.48, 7.4], "In4": [9.21, 4.5, 9.95], "In5": [7.95, 6.46, 6.85], "In6": [1.01, 10.67, 9.83], "In7": [0.74, 6.39, 1.38], "In8": [0.86, 4.03, 4.41], "In9": [8.56, 1.21, 9.35], "In10": [11.67, 1.39, 7.48], "In11": [6.11, 6.5, 10.21], "In12": [6.25, 3.25, 8.93], "In13": [3.61, 3.58, 2.26], "In14": [5.99, 6.28, 3.59], "In15": [4.14, 3.35, 5.49], "In16": [9.55, 10.64, 0.84], "In17": [5.46, 0.88, 3.47], "In18": [9.49, 3.65, 6.98], "In19": [9.84, 6.18, 4.03], "In20": [6.58, 3.97, 1.04], "In21": [2.51, 0.36, 5.22], "In22": [7.52, 0.49, 6.23], "In23": [6.46, 9.7, 0.56], "In24": [8.75, 7.3, 1.02], "In25": [5.17, 8.95, 5.55], "In26": [7.95, 8.87, 3.91], "In27": [1.12, 2.9, 10.88], "In28": [4.37, 0.89, 0.36], "In29": [7.74, 9.24, 8.67], "In30": [1.61, 0.7, 2.09], "In31": [5.0, 0.0, 8.32], "In32": [10.63, 7.41, 9.22], "In33": [3.22, 5.49, 10.63], "In34": [4.6, 6.03, 7.37], "In35": [2.7, 6.57, 4.72], "In36": [7.37, 3.56, 4.64], "In37": [2.17, 9.01, 7.15], "In38": [3.51, 8.71, 2.14], "In39": [9.76, 3.06, 2.04], "In40": [10.11, 0.87, 4.12], "In41": [3.2, 2.87, 8.47], "In42": [10.21, 9.56, 6.38], "O43": [4.48, 7.74, 3.77], "O44": [10.48, 7.41, 2.28], "O45": [2.34, 7.29, 11.41], "O46": [11.59, 2.15, 3.17], "O47": [0.45, 10.48, 7.79], "O48": [2.77, 2.06, 6.6], "O49": [2.87, 4.49, 3.97], "O50": [7.67, 5.64, 0.16], "O51": [9.03, -0.25, 7.83], "O52": [0.63, 6.06, 5.23], "O53": [3.76, 10.48, 6.22], "O54": [8.0, 10.67, 10.46], "O55": [8.98, 1.17, 2.35], "O56": [1.64, 1.67, 9.26], "O57": [5.71, 4.85, 5.12], "O58": [0.26, 1.12, 0.41], "O59": [8.79, 10.46, 4.99], "O60": [6.82, 1.4, 8.03], "O61": [1.27, 7.44, 8.21], "O62": [9.19, 7.98, 7.71], "O63": [7.86, 4.43, 8.14], "O64": [9.8, 8.12, 4.79], "O65": [3.57, 1.82, 3.9], "O66": [5.04, 8.04, 0.63], "O67": [2.92, 9.96, 8.8], "O68": [5.2, 10.19, 10.09], "O69": [8.83, 2.22, 5.49], "O70": [5.4, 2.26, 1.7], "O71": [1.91, 7.46, 2.98], "O72": [3.68, 7.68, 6.34], "O73": [5.12, 5.07, 2.12], "O74": [2.73, 2.16, 1.0], "O75": [2.94, 5.16, 6.44], "O76": [2.05, 4.72, 1.01], "O77": [7.92, 3.87, 2.69], "O78": [4.59, 1.72, 9.54], "O79": [6.85, 7.59, 5.31], "O80": [4.83, 3.87, 7.57], "O81": [2.47, 10.46, 0.33], "O82": [7.9, 6.83, 2.96], "O83": [4.1, 6.83, 9.28], "O84": [-0.35, 10.62, 2.59], "O85": [10.3, 5.34, 8.24], "O86": [6.23, 9.78, 7.26], "O87": [6.24, 10.34, 4.36], "O88": [10.07, 2.36, 8.57], "O89": [10.81, 4.73, 2.88], "O90": [7.68, 2.82, 10.48], "O91": [2.0, 4.4, 9.26], "O92": [10.4, 3.61, 0.18], "O93": [8.73, 5.08, 5.48], "O94": [10.6, 9.11, 10.46], "O95": [0.36, 3.59, 6.43], "O96": [6.38, 6.82, 8.09], "O97": [7.57, 8.02, 10.38], "O98": [6.04, 2.02, 5.14], "O99": [8.12, 9.28, 1.8], "O100": [5.14, -0.52, 1.96], "O101": [1.11, 9.32, 5.44], "O102": [5.18, 4.52, 10.42], "O103": [0.42, 0.77, 5.58], "O104": [10.32, 6.18, 10.9], "O105": [2.32, 10.29, 3.16], "O106": [6.67, 5.91, 1.55]}}, "gap_in_hse06_ev": 2.2, "gap_in_r2scan_ev": 1.2, "levels": [{"charges": "+1/0", "above_valence_edge_in_hse06_ev": 0.93, "below_conduction_edge_in_hse06_ev": 1.27, "above_valence_edge_in_r2scan_ev": 0.25}, {"charges": "0/−1", "above_valence_edge_in_hse06_ev": 2.85, "below_conduction_edge_in_hse06_ev": -0.65, "above_valence_edge_in_r2scan_ev": 1.82, "notes_on_hse06": ["Here it lies above the conduction edge, so charge −1 is at best metastable."]}, {"charges": "−1/−2", "above_valence_edge_in_hse06_ev": 1.63, "below_conduction_edge_in_hse06_ev": 0.57, "above_valence_edge_in_r2scan_ev": 0.94, "notes_on_hse06": ["Here neither charge is the lowest anywhere in the gap."]}, {"charges": "0/−2", "above_valence_edge_in_hse06_ev": 2.24, "below_conduction_edge_in_hse06_ev": -0.04, "above_valence_edge_in_r2scan_ev": 1.38, "notes_on_hse06": ["Here it lies above the conduction edge, so charge −2 is at best metastable."]}], "vertical_levels": [{"from_charge": "+1", "to_charge": "0", "above_valence_edge_in_hse06_ev": 2.81, "below_conduction_edge_in_hse06_ev": -0.62, "notes_on_hse06": ["Here it lies within the conduction band."]}, {"from_charge": "−2", "to_charge": "−1", "above_valence_edge_in_hse06_ev": 0.4, "below_conduction_edge_in_hse06_ev": 1.8}], "u_by_charge_in_hse06_ev": {"0": 1.92, "−1": -1.22}, "gained_by_the_glass_itself_in_hse06_ev": 0.13, "gained_by_the_glass_itself_in_r2scan_ev": 0.05, "states_in_hse06": [{"charge": "+1", "unpaired_electrons": 1, "carriers": "on or beside the defect", "lowest_of_the_charges_tried_at_fermi_levels": "below 0.93 eV", "formation_energy_in_hse06_ev": -0.16, "formation_energy_in_r2scan_ev": 0.36, "correction_included_in_hse06_ev": 0.17, "bonds_of_the_added_O": "O at 1.29, In at 2.24, In at 2.26 Å", "O_atoms_that_moved_over_1.2_angstrom_and_may_have_moved_the_defect": 2, "new_bonds_between_anions": ["O66–O106 at 1.29 Å"], "atoms_with_most_spin": [{"atom": "O66", "spin": 0.53, "from_the_added_atom_angstrom": 1.3, "bonds": "O at 1.29, In at 2.33, In at 2.40 Å"}, {"atom": "O106", "spin": 0.37}], "other_minima": [{"uncorrected_energy_over_this_in_hse06_ev": 0.16, "unpaired_electrons": 1}], "unpaired_electrons_tried_in_either_method": [1, 3], "starts": {"HSE06": 2, "r²SCAN": 23}, "largest_force_ev_per_angstrom": 0.027, "relaxed_positions_of_atoms_that_moved_over_0.15_angstrom": {"In2": [3.35, 8.63, 10.1], "In5": [7.94, 6.69, 6.54], "In11": [6.44, 6.18, 9.89], "In15": [4.27, 3.45, 5.51], "In19": [9.98, 6.16, 4.19], "In21": [2.6, 0.64, 5.14], "In25": [5.0, 9.0, 5.49], "In29": [7.54, 9.14, 8.66], "In33": [3.39, 5.52, 10.75], "In37": [1.99, 9.1, 7.06], "In38": [3.31, 8.82, 2.17], "In42": [10.01, 9.42, 6.48], "O43": [4.29, 7.73, 3.75], "O44": [10.36, 7.42, 2.51], "O45": [2.5, 7.39, 11.53], "O48": [2.91, 2.21, 6.54], "O50": [7.81, 5.53, 0.17], "O51": [8.84, -0.37, 7.76], "O53": [3.57, 10.49, 6.16], "O61": [1.3, 7.52, 8.34], "O62": [9.12, 7.94, 7.91], "O63": [7.89, 4.4, 8.34], "O64": [9.24, 7.8, 5.21], "O65": [3.69, 1.91, 3.84], "O66": [5.2, 6.83, 0.74], "O67": [2.8, 10.03, 8.73], "O68": [5.07, 10.01, 10.11], "O70": [5.46, 2.14, 1.61], "O72": [3.53, 7.75, 6.37], "O73": [5.18, 4.85, 2.23], "O79": [6.56, 7.62, 5.21], "O82": [7.69, 6.88, 2.91], "O83": [4.26, 6.86, 9.38], "O85": [10.4, 5.29, 8.4], "O86": [6.05, 9.7, 7.27], "O91": [2.14, 4.45, 9.35], "O92": [10.53, 3.69, 0.25], "O96": [6.44, 6.81, 7.91], "O97": [7.4, 7.97, 10.43], "O101": [0.65, 8.99, 5.51], "O103": [0.56, 0.81, 5.52], "O104": [10.37, 6.27, 11.06], "O106": [5.15, 8.06, 1.14]}}, {"charge": "0", "unpaired_electrons": 0, "carriers": "on or beside the defect", "lowest_of_the_charges_tried_at_fermi_levels": "above 0.93 eV", "formation_energy_in_hse06_ev": 0.77, "formation_energy_in_r2scan_ev": 0.61, "bonds_of_the_added_O": "O at 1.44, In at 2.23, In at 2.29 Å", "O_atoms_that_moved_over_1.2_angstrom_and_may_have_moved_the_defect": 1, "new_bonds_between_anions": ["O66–O106 at 1.44 Å"], "unpaired_electrons_tried_in_either_method": [0, 2], "starts": {"HSE06": 2, "r²SCAN": 29}, "largest_force_ev_per_angstrom": 0.018, "relaxed_positions_of_atoms_that_moved_over_0.15_angstrom": {"In2": [3.24, 8.57, 10.26], "In5": [8.02, 6.7, 6.63], "In11": [6.23, 6.36, 10.09], "In15": [4.21, 3.5, 5.5], "In17": [5.61, 0.96, 3.45], "In21": [2.65, 0.64, 5.2], "In32": [10.81, 7.33, 9.4], "In37": [2.06, 9.11, 7.06], "In38": [3.5, 9.0, 2.39], "In42": [10.11, 9.4, 6.48], "O44": [10.42, 7.44, 2.46], "O45": [1.78, 7.14, 10.87], "O48": [2.85, 2.22, 6.58], "O51": [8.92, -0.34, 7.78], "O62": [9.24, 7.93, 7.92], "O63": [7.94, 4.28, 8.28], "O64": [9.32, 7.81, 5.22], "O65": [3.74, 1.97, 3.91], "O66": [4.12, 7.66, 0.88], "O68": [5.05, 10.02, 10.22], "O71": [1.91, 7.57, 2.86], "O79": [6.65, 7.61, 5.25], "O85": [10.43, 5.26, 8.39], "O86": [6.11, 9.61, 7.42], "O88": [10.08, 2.21, 8.5], "O96": [6.49, 6.67, 8.0], "O101": [0.77, 9.05, 5.46], "O103": [0.59, 0.85, 5.49], "O104": [10.2, 6.2, 11.04], "O105": [2.27, 10.46, 3.28], "O106": [5.56, 7.65, 0.92]}}, {"charge": "−1", "unpaired_electrons": 1, "carriers": "on or beside the defect", "formation_energy_in_hse06_ev": 3.62, "formation_energy_in_r2scan_ev": 2.43, "correction_included_in_hse06_ev": 0.05, "bonds_of_the_added_O": "In at 2.19, In at 2.23 Å", "O_atoms_that_moved_over_1.2_angstrom_and_may_have_moved_the_defect": 1, "atoms_with_most_spin": [{"atom": "O106", "spin": 0.72}, {"atom": "O66", "spin": 0.23, "from_the_added_atom_angstrom": 2.2, "bonds": "In at 2.08, In at 2.09, In at 2.38 Å"}], "other_minima": [{"uncorrected_energy_over_this_in_hse06_ev": 0.14, "unpaired_electrons": 1}], "unpaired_electrons_tried_in_either_method": [1], "starts": {"HSE06": 2, "r²SCAN": 24}, "largest_force_ev_per_angstrom": 0.031, "relaxed_positions_of_atoms_that_moved_over_0.15_angstrom": {"In1": [0.6, 9.03, 3.42], "In2": [3.25, 8.58, 10.27], "In5": [8.02, 6.7, 6.65], "In11": [6.11, 6.34, 10.08], "In14": [5.9, 6.36, 3.47], "In21": [2.65, 0.59, 5.17], "In24": [8.53, 7.23, 1.17], "In32": [10.84, 7.32, 9.47], "In37": [2.06, 9.09, 7.05], "In38": [3.63, 8.82, 2.34], "In42": [10.1, 9.37, 6.52], "O43": [4.32, 7.72, 3.95], "O44": [10.44, 7.46, 2.49], "O45": [1.63, 7.16, 10.78], "O51": [8.89, -0.38, 7.79], "O59": [8.91, 10.38, 4.96], "O61": [1.14, 7.5, 8.0], "O62": [9.2, 7.91, 8.0], "O63": [7.93, 4.25, 8.3], "O64": [9.33, 7.8, 5.29], "O65": [3.7, 1.94, 3.88], "O66": [4.15, 7.66, 0.7], "O68": [5.08, 10.06, 10.24], "O71": [1.94, 7.5, 2.83], "O79": [6.66, 7.64, 5.24], "O82": [7.98, 6.69, 3.12], "O85": [10.42, 5.21, 8.43], "O86": [6.08, 9.58, 7.43], "O88": [10.07, 2.16, 8.48], "O90": [7.65, 2.68, 10.53], "O96": [6.47, 6.62, 7.99], "O97": [7.32, 7.98, 10.45], "O101": [0.78, 9.1, 5.43], "O103": [0.61, 0.87, 5.46], "O104": [10.09, 6.23, 11.08], "O106": [6.06, 7.81, 1.79]}}, {"charge": "−2", "unpaired_electrons": 0, "formation_energy_in_hse06_ev": 5.25, "formation_energy_in_r2scan_ev": 3.37, "correction_included_in_hse06_ev": 0.29, "bonds_of_the_added_O": "In at 2.20, In at 2.20, In at 2.22, In at 2.24 Å", "O_atoms_that_moved_over_1.2_angstrom_and_may_have_moved_the_defect": 1, "other_minima": [{"uncorrected_energy_over_this_in_hse06_ev": 0.07, "unpaired_electrons": 0}], "unpaired_electrons_tried_in_either_method": [0], "starts": {"HSE06": 2, "r²SCAN": 15}, "largest_force_ev_per_angstrom": 0.044, "relaxed_positions_of_atoms_that_moved_over_0.15_angstrom": {"In1": [0.79, 9.01, 3.37], "In2": [3.33, 8.62, 10.34], "In5": [8.02, 6.72, 6.67], "In14": [5.98, 6.47, 3.56], "In15": [4.21, 3.68, 5.5], "In16": [9.73, 10.65, 0.81], "In17": [5.41, 1.03, 3.43], "In21": [2.65, 0.57, 5.16], "In22": [7.64, 0.42, 6.29], "In23": [6.56, 9.7, 0.76], "In24": [8.66, 7.26, 1.19], "In25": [5.09, 9.06, 5.62], "In29": [7.69, 9.14, 8.8], "In30": [1.8, 0.85, 2.08], "In32": [10.89, 7.34, 9.47], "In33": [3.15, 5.62, 10.57], "In34": [4.69, 6.16, 7.31], "In38": [3.95, 8.74, 2.38], "In40": [10.2, 0.76, 4.08], "In42": [10.13, 9.31, 6.5], "O43": [4.29, 7.63, 4.09], "O44": [10.54, 7.48, 2.5], "O45": [1.68, 7.2, 10.77], "O48": [2.91, 2.27, 6.4], "O51": [8.97, -0.38, 7.81], "O53": [3.63, 10.56, 6.3], "O56": [1.64, 1.71, 9.1], "O57": [5.8, 5.13, 5.24], "O59": [8.89, 10.34, 4.91], "O61": [1.12, 7.48, 7.96], "O62": [9.23, 7.92, 8.05], "O63": [7.9, 4.29, 8.32], "O64": [9.33, 7.78, 5.3], "O65": [3.33, 1.72, 3.49], "O66": [4.36, 7.68, 0.61], "O71": [2.06, 7.42, 2.77], "O72": [3.64, 7.81, 6.5], "O73": [5.2, 5.02, 2.28], "O74": [2.77, 2.3, 0.81], "O77": [7.96, 3.72, 2.7], "O79": [6.71, 7.77, 5.31], "O82": [8.06, 6.63, 3.1], "O84": [-0.06, 10.7, 2.53], "O85": [10.4, 5.2, 8.42], "O86": [6.17, 9.69, 7.4], "O87": [6.13, 10.64, 4.57], "O88": [10.02, 2.18, 8.51], "O90": [7.61, 2.72, 10.56], "O94": [10.74, 9.19, 10.45], "O96": [6.53, 6.76, 8.09], "O97": [7.33, 8.01, 10.57], "O98": [5.78, 2.4, 4.89], "O99": [8.46, 9.3, 1.79], "O100": [5.21, -0.37, 1.94], "O101": [0.82, 9.04, 5.41], "O103": [0.59, 0.82, 5.48], "O104": [10.16, 6.22, 11.07], "O105": [2.59, 10.17, 3.33], "O106": [6.16, 8.41, 2.5]}}]}